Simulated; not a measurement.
{"formula": "BaSr2BiN", "space_group": "P4/mmm", "property": "electric field gradients and quadrupole couplings", "method": {"name": "r²SCAN+rVV10", "program": "dft", "known_error": "In our tests on 74 crystals, 83 quadrupole couplings of various elements lay typically 10% from the measured ones, and within 25% four times in five, though small ones can be far off."}, "notes": ["The gradients are for atoms at rest. Vzz is the tensor's principal value of largest size. A coupling is the size of eQVzz/h, for the isotope's tabulated quadrupole moment Q (Stone, IAEA, INDC(NDS)-0833, 2021, and for Bi arXiv:2503.19488). The gradients are calculated with harder PAW data than usual, which can change the gradients at elements other than Bi by about a tenth.", "Spin–orbit coupling is left out, which can move the gradients at and beside Bi. In our tests it moved some heavy elements' by next to nothing, and Bi's in Bi₂Se₃ by over half."], "caution": "Some of these results are doubtful; see the notes after them.", "structure": {"cell": {"a": 5.247, "c": 5.453}, "sites": [["Ba", "1a", 0, 0, 0], ["Sr", "2e", 0, 0.5, 0.5], ["Bi", "1c", 0.5, 0.5, 0], ["N", "1b", 0, 0, 0.5]], "relaxed_in": "r²SCAN+rVV10", "starting_structure": "a calculated one from the Alexandria database"}, "values": {"sites": {"Ba": {"Vzz_1e21_V_per_m2": -29.9, "asymmetry": 0.0, "isotope": "137Ba", "quadrupole_coupling_size_MHz": 171, "highest_NQR_line_MHz": 85.4}, "Sr": {"Vzz_1e21_V_per_m2": -20.1, "asymmetry": 0.01, "isotope": "87Sr", "quadrupole_coupling_size_MHz": 148, "highest_NQR_line_MHz": 24.7}, "Bi": {"Vzz_1e21_V_per_m2": 20.0, "asymmetry": 0.0, "Vzz_axis": "along c", "isotope": "209Bi", "quadrupole_coupling_size_MHz": 204, "highest_NQR_line_MHz": 34.0}, "N": {"Vzz_1e21_V_per_m2": -1.82, "asymmetry": 0.0, "isotope": "14N", "quadrupole_coupling_size_MHz": 0.898, "highest_NQR_line_MHz": 0.673}}}, "ground_state": {"method": "r²SCAN+rVV10", "program": "dft", "energy_above_hull_meV_per_atom": 45, "magnetic_order": "none"}, "notes_on_the_results": {"notes": ["By Löwdin's projections, Bi's p orbital along the axis of Vzz holds 1.28 electrons, and the two across it 1.30 each on average. These counts move charge from anions to cations, so they compare only between sites with like neighbours, and to about 0.03 electron. In our tests an imbalance of under 0.2 electron followed the gradient poorly.", "At Ba, Sr and N, a coarser mesh of k-points may change the gradient by up to a quarter, or by 0.04 × 10²¹ V/m² where it is small.", "The remaining notes are on the crystal's structure and ground state.", "The ground state's bands, in r²SCAN+rVV10, touch or overlap only slightly, and that functional can close a real gap."]}, "run_times": {"this_property": ["r²SCAN+rVV10 single point with electric field gradients (5 atoms, 2,560 k-points, 800 eV cutoff): 25 s on 16 vCPUs (AMD EPYC).", "r²SCAN+rVV10 single point with electric field gradients (5 atoms, 1,152 k-points, 800 eV cutoff): 32 s on 4 vCPUs (AMD EPYC).", "r²SCAN+rVV10 single point (5 atoms, 588 k-points): 13 s on 4 vCPUs (AMD EPYC).", "Together these used 9.7 vCPU-minutes."]}}